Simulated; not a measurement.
{"material": "amorphous SiO₂/largely crystalline HfO₂ with an oxide layer of 50% Mg and 50% Nb, at 10.9×10¹⁴ cations/cm²", "family": "thinner and thicker dipole layers between amorphous silica and largely crystalline hafnia", "design": {"dopant": "Mg", "codopant": "Nb", "share": 50, "cations": 12}, "added_cations_1e14_per_cm2": {"Mg": 5.44, "Nb": 5.44}, "method": "Learned potentials made this structure. NEP89 quenched the two films, and PET-MAD relaxed them, and then, with every mass set to 25 u, melted the middle of the stack at 5000 K, held it at 3200 K for 4.5 ps, cooled it to 1400 K in 9 ps and then to 100 K, and relaxed it. r²SCAN at 500 eV (PAW, Γ point, dipole correction) then relaxed it for up to 12 steps, towards 0.12 eV/Å. Atoms tagged 0 stayed where the potentials put them, and those tagged 2 moved as one body. The undoped stacks' and crystalline oxides' values were calculated beforehand in the DFT code, with the same PAW files. A threshold shift is the vacuum step of a blank, which is the same stack with a layer of HfO₂, less this stack's. The blank's layer has as many cations as this one. What HSE06 adds to the blank is taken from a blank with eight. No cell was tested for whether bonds still join the silica to the hafnia.", "check_against_measurements": "At this dose the method failed its check. With La, Al and Y, mean shifts from the blank were 0.37 V off, where predicting no shift gives 0.29, though the three came out in the measured order. From the stack with no layer, which wasn't the check's zero, they were 0.20 V off. The measured values were interpolated or scaled from other doses, and the other elements and quantities are unchecked at this one. Measured with Mg alone, in other stacks: −0.2 V (Ritzenthaler et al., ICICDT 2015) and −0.5 V (Sato et al., VLSI Symposium 2008), both at unknown doses. No measured shift was compared for Nb.", "limits": "There is no silicon channel, gate metal or fixed charge, and the layer was put at the interface by hand. The potentials have no explicit long-range electrostatics. PET-MAD's energies favour large dipoles more than r²SCAN's do, so it probably exaggerates differences between layers. The slab's free faces can set its gap. The melt's height is fixed by an assumed volume for each oxide, which the added thickness mostly repeats.", "note": "This is one small glass. Its step scatters from glass to glass by 0.6 to 1.2 V, depending on the layer, so only the mean of many is a prediction. A state's shares are as the DFT code divides it among the atoms, and another division would give other shares.", "zero_of_the_shifts": "The blank only adds HfO₂ to HfO₂, which should shift nothing, yet its vacuum step lies 0.41 ± 0.05 V from that of the stack with no layer, for an unknown cause. So the zero of these shifts is unsure by about that much, and those from the blank were mostly more negative than the measured ones. This layer's mean shift is negative from the blank and positive from the stack with no layer, so the calculation doesn't show which way it moves a threshold.", "threshold_shift_of_all_cells_V": {"mean": -0.16, "standard_error": 0.075, "cells": 128, "mean_from_the_stack_with_no_layer": 0.25}, "r2SCAN": {"vacuum_step_hafnia_less_silica_eV": -1.475, "slab_gap_eV": 3.011, "highest_filled_state_shares": {"O": 0.94, "Si": 0.04, "Hf": 0.0, "Nb": 0.01, "Mg": 0.01}, "lowest_empty_state_shares": {"O": 0.34, "Si": 0.0, "Hf": 0.03, "Nb": 0.62, "Mg": 0.0}, "threshold_shift_V": -0.273, "largest_force_left_eV_per_angstrom": 0.096, "dopants": {"Mg": {"effective_coordination_number": 4.32, "oxygen_bond_angstrom": 2.049, "share_of_its_oxygens_on_Si": 0.26, "share_of_its_oxygens_on_Hf": 0.43}, "Nb": {"effective_coordination_number": 4.87, "oxygen_bond_angstrom": 1.928, "share_of_its_oxygens_on_Si": 0.18, "share_of_its_oxygens_on_Hf": 0.5}}, "Si_O_Si_bridges": 44, "oxygens_on_one_Si": 8, "O_O_bonds": 0}, "structure_from_the_learned_potentials": {"cell_angstrom": [10.5, 10.5, 30.0], "elements": "O Si O O O Si Si Si Si O O Si O O O O Si O O O O O O Si O Si O O O O O Si O O O O Si O O Si O O Si O Si Si O O O Si Si Si Si O Si Si O Si O O O Si Si O O O O O O O O O O Hf O O O Hf Hf Hf O O O Hf O O O O Hf Hf Hf Hf O Hf Hf O O O O O Hf Hf O O O Hf Hf Hf O O O O O O O Hf O O O O O O O Hf O O Hf Hf Hf O O Hf O O O O Hf O O O O O O Hf Nb O O O O O O Mg O Nb Mg Nb O Mg O O O O Mg O O O O O Mg O Nb Nb Mg Nb O O O", "tags": "100111011111110000011000110101110111101010111000010100011101000001110001222211122121211111112122112221212221222211121112211212122111221122112212111111111111111111111111111111111", "positions_angstrom": [[1.599, 0.041, 13.388], [4.524, 10.298, 5.844], [1.972, 4.996, 6.39], [3.238, 0.262, 9.673], [4.595, 2.412, 9.568], [2.508, 4.065, 12.279], [3.104, 3.962, 6.96], [10.185, 4.297, 12.49], [5.794, 9.101, 11.393], [0.606, 7.661, 10.755], [2.162, 5.705, 11.887], [0.394, 9.482, 13.462], [2.582, 3.072, 10.915], [9.965, 4.143, 10.879], [4.598, 0.019, 7.482], [3.506, 0.895, 5.181], [0.924, 6.164, 6.856], [7.426, 4.479, 6.237], [9.435, 8.549, 8.554], [8.731, 5.842, 16.928], [7.122, 10.051, 11.784], [1.912, 10.171, 6.786], [0.801, 6.593, 8.425], [9.848, 1.529, 6.188], [1.058, 3.612, 12.941], [0.956, 6.785, 12.109], [3.828, 8.836, 5.62], [4.698, 9.462, 12.509], [4.62, 3.964, 6.293], [3.448, 9.292, 15.207], [4.926, 4.671, 10.81], [10.232, 7.369, 9.391], [3.237, 8.404, 8.139], [3.77, 1.212, 12.05], [6.422, 5.447, 13.051], [4.097, 1.392, 14.747], [3.48, 1.688, 10.545], [7.57, 10.186, 7.438], [7.45, 4.542, 10.864], [2.565, 8.672, 6.664], [8.584, 1.711, 11.664], [9.697, 3.078, 6.595], [7.911, 2.435, 12.929], [6.379, 7.619, 11.654], [6.181, 4.427, 11.84], [2.15, 1.126, 6.064], [9.974, 0.565, 7.502], [9.91, 5.659, 6.472], [6.497, 2.114, 6.824], [4.678, 4.025, 9.32], [7.138, 0.727, 6.254], [8.59, 0.134, 11.387], [8.919, 4.444, 6.943], [8.658, 4.427, 8.562], [4.135, 9.626, 8.767], [8.776, 4.894, 10.068], [5.307, 9.187, 9.826], [6.55, 7.056, 13.189], [6.092, 4.233, 8.44], [10.129, 9.462, 14.912], [2.488, 2.455, 6.96], [8.942, 10.105, 8.32], [6.124, 3.7, 6.896], [1.508, 7.546, 6.182], [8.492, 1.073, 5.409], [9.012, 6.483, 9.962], [8.85, 0.096, 9.831], [9.625, 9.85, 12.416], [3.309, 4.565, 8.426], [6.03, 0.002, 5.308], [0.724, 1.404, 5.331], [8.939, 3.642, 13.334], [3.495, 2.801, 23.001], [5.245, 3.918, 23.282], [10.498, 5.328, 22.8], [5.239, 5.289, 24.751], [1.796, 6.714, 20.845], [6.849, 0.452, 20.76], [6.892, 5.563, 20.664], [6.998, 1.335, 24.392], [6.996, 0.078, 22.81], [8.6, 1.487, 20.959], [1.744, 0.039, 24.764], [5.065, 2.686, 18.567], [6.993, 8.052, 22.993], [3.506, 4.139, 19.22], [1.681, 9.462, 21.08], [5.152, 1.503, 20.655], [0.01, 10.016, 17.003], [3.44, 0.406, 20.661], [0.067, 5.703, 20.632], [1.778, 2.99, 19.506], [3.484, 5.329, 22.801], [6.836, 10.279, 17.286], [8.749, 3.917, 23.285], [8.742, 5.292, 24.752], [5.222, 6.785, 20.947], [5.182, 9.427, 21.103], [8.751, 0.039, 24.762], [5.246, 0.04, 24.765], [5.243, 9.17, 23.292], [3.572, 5.518, 20.682], [3.492, 0.077, 22.808], [1.688, 4.194, 21.141], [10.498, 2.802, 23.003], [3.489, 6.58, 24.386], [1.746, 3.919, 23.289], [10.44, 0.461, 20.748], [10.497, 0.08, 22.804], [10.492, 8.054, 22.996], [5.249, 2.482, 24.812], [1.738, 7.732, 24.816], [8.781, 4.137, 20.942], [1.353, 0.843, 16.897], [3.456, 9.6, 19.131], [3.497, 1.332, 24.392], [8.892, 3.321, 17.663], [8.721, 6.625, 20.847], [8.794, 9.434, 21.14], [1.748, 2.482, 24.819], [5.243, 7.73, 24.814], [0.544, 4.638, 18.801], [10.362, 2.124, 19.405], [6.99, 6.582, 24.381], [6.944, 9.621, 19.28], [6.988, 5.328, 22.796], [1.776, 8.25, 19.367], [8.744, 9.17, 23.288], [10.498, 1.331, 24.392], [10.473, 7.204, 19.185], [6.695, 9.418, 15.537], [8.699, 8.226, 19.456], [7.0, 2.803, 22.998], [8.739, 7.732, 24.813], [10.409, 9.811, 19.106], [6.864, 7.134, 19.216], [1.741, 9.17, 23.289], [3.491, 8.053, 23.002], [1.122, 7.999, 13.249], [5.327, 8.694, 17.607], [1.742, 5.29, 24.762], [8.747, 2.482, 24.819], [7.082, 1.71, 18.974], [10.492, 6.584, 24.386], [8.794, 2.524, 15.761], [0.823, 6.203, 16.048], [8.62, 8.75, 17.429], [3.694, 3.978, 13.33], [10.393, 3.565, 15.701], [7.858, 7.657, 13.93], [10.216, 5.911, 12.722], [2.009, 7.732, 15.664], [1.748, 1.517, 20.961], [5.171, 8.192, 19.499], [6.803, 4.825, 17.053], [3.546, 0.088, 13.643], [5.258, 4.307, 21.224], [8.044, 7.478, 15.973], [6.406, 2.962, 12.606], [3.561, 6.716, 16.178], [5.089, 3.651, 16.88], [3.215, 1.681, 18.88], [8.025, 9.702, 14.126], [1.471, 8.644, 17.331], [8.089, 1.36, 14.156], [8.649, 0.837, 16.716], [3.586, 7.111, 19.168], [6.33, 6.543, 16.27], [3.256, 0.222, 17.218], [5.2, 7.45, 13.981], [8.521, 2.886, 19.461], [10.358, 5.031, 16.961], [4.559, 3.312, 14.938], [4.968, 7.735, 15.831], [5.202, 0.931, 17.423], [6.863, 4.25, 19.07], [7.351, 3.531, 15.57]]}, "structure_after_r2SCAN": {"cell_angstrom": [10.5, 10.5, 30.0], "elements": "O Si O O O Si Si Si Si O O Si O O O O Si O O O O O O Si O Si O O O O O Si O O O O Si O O Si O O Si O Si Si O O O Si Si Si Si O Si Si O Si O O O Si Si O O O O O O O O O O Hf O O O Hf Hf Hf O O O Hf O O O O Hf Hf Hf Hf O Hf Hf O O O O O Hf Hf O O O Hf Hf Hf O O O O O O O Hf O O O O O O O Hf O O Hf Hf Hf O O Hf O O O O Hf O O O O O O Hf Nb O O O O O O Mg O Nb Mg Nb O Mg O O O O Mg O O O O O Mg O Nb Nb Mg Nb O O O", "tags": "100111011111110000011000110101110111101010111000010100011101000001110001222211122121211111112122112221212221222211121112211212122111221122112212111111111111111111111111111111111", "positions_angstrom": [[1.368, 0.041, 13.282], [4.524, 10.298, 5.844], [1.972, 4.996, 6.39], [3.194, 0.27, 9.621], [4.541, 2.436, 9.589], [2.337, 4.028, 12.233], [3.104, 3.962, 6.96], [10.019, 4.259, 12.483], [5.672, 9.097, 11.382], [0.55, 7.655, 10.774], [1.991, 5.677, 11.905], [0.162, 9.492, 13.378], [2.421, 3.068, 10.84], [9.846, 4.114, 10.871], [4.598, 0.019, 7.482], [3.506, 0.895, 5.181], [0.924, 6.164, 6.856], [7.426, 4.479, 6.237], [9.435, 8.549, 8.554], [8.115, 5.84, 16.76], [7.015, 10.013, 11.81], [1.912, 10.171, 6.786], [0.801, 6.593, 8.425], [9.848, 1.529, 6.188], [0.893, 3.565, 12.922], [0.795, 6.758, 12.131], [3.828, 8.836, 5.62], [4.574, 9.498, 12.47], [4.62, 3.964, 6.293], [3.02, 9.279, 15.077], [4.826, 4.744, 10.748], [10.223, 7.367, 9.384], [3.237, 8.404, 8.139], [3.563, 1.218, 11.994], [6.227, 5.396, 13.042], [3.897, 1.365, 14.648], [3.363, 1.71, 10.483], [7.57, 10.186, 7.438], [7.355, 4.672, 10.838], [2.565, 8.672, 6.664], [8.488, 1.684, 11.584], [9.697, 3.078, 6.595], [7.721, 2.406, 12.781], [6.16, 7.579, 11.606], [6.066, 4.453, 11.761], [2.15, 1.126, 6.064], [9.974, 0.565, 7.502], [9.91, 5.659, 6.472], [6.497, 2.114, 6.824], [4.658, 4.038, 9.293], [7.138, 0.727, 6.254], [8.466, 0.105, 11.334], [8.919, 4.444, 6.943], [8.658, 4.427, 8.562], [4.135, 9.626, 8.767], [8.706, 4.924, 10.055], [5.305, 9.217, 9.802], [6.201, 7.008, 13.14], [6.092, 4.233, 8.44], [9.773, 9.508, 14.756], [2.488, 2.455, 6.96], [8.942, 10.105, 8.32], [6.124, 3.7, 6.896], [1.508, 7.546, 6.182], [8.492, 1.073, 5.409], [8.988, 6.499, 9.939], [8.688, 0.097, 9.786], [9.521, 9.767, 12.23], [3.309, 4.565, 8.426], [6.03, 0.002, 5.308], [0.724, 1.404, 5.331], [8.716, 3.611, 13.26], [2.806, 2.877, 22.789], [4.556, 3.993, 23.07], [9.81, 5.403, 22.589], [4.55, 5.364, 24.539], [1.125, 6.774, 20.645], [6.187, 0.503, 20.551], [6.22, 5.657, 20.476], [6.309, 1.41, 24.18], [6.307, 0.154, 22.598], [7.94, 1.562, 20.786], [1.055, 0.114, 24.552], [4.411, 2.725, 18.436], [6.304, 8.127, 22.781], [2.82, 4.178, 19.008], [1.016, 9.525, 20.876], [4.477, 1.548, 20.48], [-0.566, 10.046, 16.828], [2.767, 0.455, 20.458], [-0.607, 5.761, 20.443], [1.108, 3.022, 19.317], [2.795, 5.404, 22.589], [6.19, 10.296, 17.065], [8.06, 3.992, 23.073], [8.053, 5.367, 24.54], [4.529, 6.85, 20.735], [4.515, 9.479, 20.888], [8.062, 0.114, 24.55], [4.557, 0.115, 24.553], [4.554, 9.245, 23.08], [2.887, 5.571, 20.456], [2.803, 0.153, 22.596], [1.015, 4.251, 20.938], [9.809, 2.877, 22.791], [2.8, 6.655, 24.174], [1.057, 3.994, 23.077], [9.772, 0.516, 20.538], [9.808, 0.155, 22.592], [9.803, 8.129, 22.784], [4.56, 2.557, 24.6], [1.049, 7.808, 24.604], [8.157, 4.203, 20.782], [0.755, 0.879, 16.733], [2.812, 9.629, 18.936], [2.808, 1.408, 24.18], [8.157, 3.367, 17.461], [8.051, 6.703, 20.666], [8.11, 9.514, 20.928], [1.059, 2.557, 24.607], [4.554, 7.805, 24.602], [-0.141, 4.66, 18.65], [9.689, 2.145, 19.175], [6.302, 6.658, 24.169], [6.287, 9.673, 19.073], [6.299, 5.403, 22.585], [1.106, 8.286, 19.176], [8.055, 9.245, 23.076], [9.809, 1.406, 24.18], [9.801, 7.232, 18.974], [6.101, 9.478, 15.312], [8.033, 8.279, 19.267], [6.311, 2.878, 22.786], [8.05, 7.807, 24.601], [9.781, 9.829, 18.922], [6.202, 7.194, 19.029], [1.052, 9.245, 23.077], [2.802, 8.128, 22.79], [0.883, 7.973, 13.299], [4.696, 8.699, 17.386], [1.053, 5.365, 24.551], [8.058, 2.558, 24.607], [6.421, 1.789, 18.837], [9.802, 6.659, 24.174], [8.222, 2.526, 15.638], [0.224, 6.241, 15.93], [7.985, 8.793, 17.243], [3.55, 3.929, 13.239], [9.843, 3.55, 15.639], [7.45, 7.669, 13.924], [10.042, 5.878, 12.715], [1.417, 7.731, 15.48], [1.07, 1.576, 20.77], [4.497, 8.243, 19.283], [6.286, 4.793, 16.899], [3.325, 0.091, 13.549], [4.576, 4.368, 20.995], [7.44, 7.463, 15.901], [6.247, 2.929, 12.371], [2.963, 6.667, 15.911], [4.593, 3.683, 16.782], [2.553, 1.71, 18.699], [7.58, 9.701, 14.015], [0.881, 8.664, 17.142], [7.773, 1.318, 14.004], [8.055, 0.849, 16.572], [2.914, 7.141, 18.943], [5.737, 6.523, 16.163], [2.655, 0.24, 17.061], [4.761, 7.33, 13.794], [7.866, 2.95, 19.313], [9.756, 5.065, 16.81], [4.476, 3.272, 14.81], [4.376, 7.686, 15.617], [4.578, 0.958, 17.304], [6.288, 4.324, 18.941], [6.689, 3.407, 15.286]]}, "run_times": ["melt and quench of 2 cells with the learned potential PET-MAD, 64 runs (177 atoms): 2,523 to 6,088 s each on 4 vCPUs (AMD EPYC, Intel Xeon).", "r²SCAN relaxation, 128 runs (177 atoms): 108 to 919 s each on 16 vCPUs (AMD EPYC, Intel Xeon).", "HSE06 single point, 4 runs (177 atoms): 481 to 632 s each on 16 vCPUs (AMD EPYC)."]}